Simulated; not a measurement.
{"material": "amorphous Sb₅₀P₁₁Se₃₉", "family": "selector and phase-change alloys", "design": {"base": "Sb", "second": "Se", "second_percent": 39, "third": "P", "third_percent": 11, "fourth": null, "fourth_percent": 0}, "nominal_atomic_percent": {"P": 11.0, "Sb": 50.0, "Se": 39.0}, "method": "One cell of this glass, which learned potentials quenched from the melt and DFT then relaxed. One cell's values scatter about the glass's. The melts were cooled under a load, which was chosen to bring six trial glasses near their measured densities. So fast a quench leaves more disorder than a real glass has, and the composition may really crystallise or unmix. VASP then calculated the cells in r²SCAN+rVV10 at one k-point, without spin. A cell counts as relaxed if no force is over 0.15 eV/Å. A learned potential proposes how the ions follow a strain or a field, and directions in which it slides are pinned. That can leave one cell's modulus a fifth too high. The moduli are Voigt's averages, an upper bound. Neighbours are counted within 0.4 Å of the sum of their covalent radii but not across four-membered rings, and their means are over the atoms. The mean bond length averages each kind of bond's median. The formation energy is from the elements' crystals and molecules, whose runs had their own cutoff and k-meshes, with no correction. The electrons' responses are plain r²SCAN's. The spectrum is of independent electrons on a finer mesh, with the empty bands raised by HSE06's shift. Tauc's line is fitted where α is 100,000 to 400,000 per cm. The index is at 1550 nm, from that spectrum alone. The index leaves out the defects' absorption, below the Tauc gap or under 0.25 eV in r²SCAN. A nearly gapless cell's index can be a fifth from the others'.", "check_against_measurements": {"summary": "Against measurements on chalcogenide films and glasses, this method's mean error, and its root-mean-square error in a change, were: density 3% low and 4% (32 cases, and 1 with no value); Young's modulus 14% low and 20% (32 cases); index 7% high and 11% (18 cases); dielectric constant κ 4% high and 24% (8 cases, and 2 with no value); Tauc gap 22% low and 29% (27 cases). Over amorphous materials of all sorts, they were 1% high and 2% for 50 bond lengths, and 1% high and 13% for 53 coordination numbers. Between like materials the Tauc gap did no better than predicting no change. There were too few cases to judge dielectric constant κ. No formation energy or thermal conductivity was compared.", "properties": {"density": {"bar": "met", "least_change_taken_as_resolved": "10%"}, "Young's modulus": {"bar": "missed, with an error in a change of 20%, against a bar of 13% and 44% for predicting no change", "least_change_taken_as_resolved": "22%"}, "refractive index": {"bar": "missed, with an error in a change of 11%, against a bar of 3.5% and 22% for predicting no change", "least_change_taken_as_resolved": "13%"}, "mean bond length": {"bar": "missed, with an error in a change of 2.7% among films, against a bar of 2% and 22% for predicting no change", "least_change_taken_as_resolved": "4%"}, "mean coordination number": {"bar": "missed, with an error in a change of 13% (15% among films), against a bar of 10% and 69% for predicting no change", "least_change_taken_as_resolved": "17%"}}, "failed": {"Tauc gap, between like materials": "an error in a change of 29%, against a bar of 9% and 24% for predicting no change"}}, "atoms_in_the_cell": {"P": 11, "Sb": 51, "Se": 40}, "density_g_per_cm3": 5.337, "youngs_modulus_gpa": 27.361, "mean_coordination": 2.686, "mean_bond_length_angstrom": 2.675, "formation_energy_ev_per_atom": -0.061, "bulk_modulus_gpa": 21.412, "shear_modulus_gpa": 10.63, "failures": [], "structure_from_the_learned_potential": {"cubic_cell_side_angstrom": 14.279, "positions_angstrom": {"P": [[7.0, 4.31, 3.989], [5.617, 1.374, 2.846], [3.696, 3.9, 3.799], [4.891, 3.94, 1.947], [4.088, 1.29, 5.947], [7.7, 4.064, 11.515], [10.077, 13.416, 8.436], [5.241, 4.432, 5.344], [3.648, 1.654, 3.818], [7.126, 2.075, 4.324], [5.903, 2.471, 6.175]], "Sb": [[7.505, 2.023, 0.468], [7.723, 8.235, 8.247], [1.413, 12.342, 1.15], [11.438, 4.205, 8.957], [3.134, 0.374, 10.767], [10.613, 2.856, 2.641], [9.463, 3.551, 13.295], [0.659, 0.694, 3.945], [12.068, 11.084, 2.01], [12.022, 2.51, 12.477], [12.874, 7.895, 2.932], [10.114, 11.392, 11.675], [8.62, 3.351, 9.12], [8.992, 14.154, 6.197], [12.535, 12.794, 8.032], [2.244, 3.339, 7.161], [12.799, 11.477, 10.585], [2.391, 6.586, 4.209], [8.059, 13.594, 13.797], [12.163, 8.29, 9.624], [1.426, 9.344, 12.256], [6.81, 5.511, 7.831], [0.011, 7.472, 7.164], [4.153, 9.992, 2.999], [10.826, 5.822, 0.197], [10.626, 8.554, 12.081], [4.795, 10.952, 13.336], [8.58, 10.943, 2.906], [2.897, 3.174, 0.466], [12.808, 3.755, 0.698], [1.339, 0.842, 8.455], [4.985, 13.135, 6.108], [2.921, 7.288, 6.945], [9.84, 0.796, 10.373], [13.627, 13.563, 12.368], [6.001, 2.221, 12.231], [11.53, 14.034, 1.886], [8.706, 5.299, 5.683], [0.902, 9.342, 3.943], [4.764, 6.368, 1.086], [0.289, 5.458, 13.055], [12.164, 2.916, 5.081], [6.729, 6.45, 12.165], [3.943, 7.272, 10.232], [8.382, 7.842, 4.242], [2.189, 4.45, 10.694], [11.09, 8.637, 5.108], [5.507, 9.653, 9.534], [8.904, 11.196, 9.105], [5.965, 13.183, 3.378], [2.143, 11.281, 8.476]], "Se": [[1.778, 5.442, 1.042], [3.545, 7.89, 12.738], [6.889, 14.013, 7.678], [8.928, 13.549, 2.501], [7.582, 14.15, 11.15], [2.233, 9.447, 1.335], [4.257, 12.63, 9.361], [12.455, 0.329, 4.951], [9.64, 2.333, 6.562], [10.731, 11.165, 4.523], [3.409, 12.681, 3.308], [4.034, 3.239, 9.07], [4.973, 7.218, 3.564], [13.588, 11.405, 13.951], [0.188, 11.901, 3.45], [13.688, 6.2, 4.839], [1.113, 2.359, 11.739], [9.816, 10.148, 0.824], [10.135, 5.451, 2.67], [11.028, 14.274, 13.598], [7.393, 6.429, 0.35], [0.381, 3.233, 4.065], [13.123, 0.944, 8.984], [8.871, 7.075, 10.877], [12.086, 5.097, 11.341], [1.914, 12.791, 12.071], [7.094, 9.353, 5.907], [0.469, 4.66, 8.59], [1.477, 13.205, 6.751], [13.844, 7.922, 13.39], [10.984, 10.046, 7.999], [10.889, 6.546, 8.028], [14.071, 9.939, 6.364], [0.226, 0.561, 1.33], [4.346, 4.309, 12.862], [6.761, 9.98, 11.905], [3.62, 9.871, 6.792], [1.505, 8.246, 9.867], [6.013, 9.947, 1.141], [5.36, 13.46, 13.852]]}}, "structure_relaxed_by_dft": {"cubic_cell_side_angstrom": 14.456, "positions_angstrom": {"P": [[7.059, 4.328, 3.993], [5.668, 1.315, 2.977], [3.685, 3.85, 3.785], [4.937, 3.889, 1.983], [4.096, 1.43, 6.08], [7.856, 4.079, 11.699], [10.233, 13.619, 8.599], [5.265, 4.493, 5.32], [3.702, 1.616, 3.925], [7.155, 2.103, 4.451], [5.931, 2.584, 6.265]], "Sb": [[7.361, 1.99, 0.407], [7.825, 8.363, 8.347], [1.341, 12.516, 1.171], [11.478, 4.263, 9.048], [3.199, 0.351, 10.911], [10.646, 2.819, 2.546], [9.501, 3.487, 13.596], [0.553, 0.688, 3.96], [12.207, 11.19, 1.922], [12.047, 2.461, 12.629], [13.386, 7.902, 3.16], [10.061, 11.454, 11.68], [8.617, 3.421, 9.175], [9.083, 14.391, 6.385], [12.711, 13.043, 8.273], [2.143, 3.553, 7.339], [12.822, 11.579, 10.76], [2.596, 6.82, 4.388], [8.065, 13.765, 13.978], [12.248, 8.355, 9.594], [1.613, 9.419, 12.637], [6.796, 5.691, 7.74], [0.216, 7.661, 7.36], [4.225, 10.185, 2.93], [11.001, 5.769, 0.207], [10.682, 8.647, 12.08], [4.851, 11.133, 13.401], [8.676, 11.037, 2.8], [3.005, 3.113, 0.385], [12.89, 3.618, 0.714], [1.433, 0.946, 8.614], [5.033, 13.479, 6.374], [3.175, 7.512, 7.057], [9.857, 0.948, 10.431], [13.749, 13.735, 12.412], [6.081, 2.242, 12.242], [11.571, 14.14, 1.841], [8.769, 5.351, 5.7], [1.144, 9.614, 4.106], [4.868, 6.379, 1.232], [0.225, 5.467, 13.184], [12.255, 2.935, 4.975], [6.817, 6.385, 12.426], [4.022, 7.413, 10.406], [8.626, 7.882, 4.299], [2.252, 4.609, 10.946], [11.36, 8.737, 5.126], [5.599, 9.796, 9.652], [9.051, 11.301, 9.019], [6.034, 13.341, 3.644], [2.17, 11.418, 8.556]], "Se": [[1.746, 5.291, 0.937], [3.743, 7.941, 12.964], [6.977, 14.331, 7.895], [9.014, 13.645, 2.504], [7.708, 14.294, 11.325], [2.255, 9.648, 1.314], [4.307, 12.724, 9.553], [12.595, 0.355, 5.093], [9.757, 2.377, 6.677], [10.852, 11.23, 4.431], [3.518, 12.784, 3.413], [4.057, 3.468, 9.055], [5.195, 7.32, 3.655], [13.799, 11.568, 14.087], [0.049, 12.092, 3.411], [13.983, 6.29, 5.154], [1.233, 2.422, 11.892], [9.948, 10.283, 0.721], [10.512, 5.489, 2.759], [10.999, 14.349, 13.759], [7.467, 6.411, 0.46], [0.253, 3.25, 4.005], [13.444, 0.829, 9.521], [8.91, 7.127, 10.999], [12.063, 5.013, 11.483], [1.662, 12.852, 11.661], [7.296, 9.42, 5.949], [0.46, 4.83, 8.875], [1.503, 13.476, 6.92], [14.099, 7.967, 13.557], [11.221, 10.215, 8.006], [10.946, 6.613, 8.066], [14.38, 10.092, 6.475], [0.129, 0.554, 1.328], [4.447, 4.314, 12.982], [6.838, 10.125, 12.01], [3.777, 10.096, 6.91], [1.663, 8.54, 10.128], [6.095, 10.242, 1.073], [5.311, 13.657, 13.86]]}}, "run_times": ["melt and quench on a learned NEP in LAMMPS, and an anneal on PET-MAD-S 1.6, 6 runs (98 to 102 atoms): 882 to 1,330 s each on 4 vCPUs (AMD EPYC).", "r²SCAN+rVV10 relaxation in VASP, 6 runs (98 to 102 atoms): 762 to 1,242 s each on 16 vCPUs (AMD EPYC, Intel Xeon).", "r²SCAN response to a field in VASP, 2 runs (98 to 102 atoms): 1,586 to 2,875 s each on 16 vCPUs (AMD EPYC, Intel Xeon).", "r²SCAN+rVV10 force constants in VASP, 2 runs (98 to 102 atoms): 415 to 419 s each on 16 vCPUs (Intel Xeon).", "r²SCAN+rVV10 elastic constants in VASP, 6 runs (98 to 102 atoms): 989 to 2,227 s each on 16 vCPUs (AMD EPYC).", "HSE06 levels in VASP, 4 runs (98 to 102 atoms): 130 to 236 s each on 16 vCPUs (AMD EPYC, Intel Xeon).", "r²SCAN optical spectrum in VASP, 4 runs (98 to 102 atoms): 367 to 1,340 s each on 16 vCPUs (AMD EPYC, Intel Xeon).", "r²SCAN response to a field in VASP, with no result, 2 runs: 7,528 to 8,631 s each on 16 vCPUs (AMD EPYC)."]}